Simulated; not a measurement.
{"formula": "Fe6AlSi", "space_group": "P4/mmm", "property": "Bader charges", "method": {"name": "r²SCAN, with Bader's analysis of the density", "program": "our DFT code", "known_error": "In our tests on over 100 crystals, our DFT code's and VASP's mean charges of an element differed by 0.01 e in the median, and by about 0.3 e at most, in perchlorates, where our DFT code's match a calculation with all the electrons."}, "notes": ["Sites are numbered by element in the order of the structure's list, and are given only where an element's atoms differ by 0.05 e or more.", "A Bader charge is not an oxidation state: in a salt it's usually smaller, and in an alloy it also counts how the atoms share the space.", "Our own script averages the atoms' charges, and gives any maximum of the density on a bond between two like atoms of a non-metal or metalloid to those atoms.", "Electrons between the atoms, as in an electride, count as an atom's unless the density has a maximum there.", "The remaining notes are on the crystal's structure and ground state.", "r²SCAN puts the magnetic metals Cr, Fe and Co too low in energy beside many of their compounds, so one that has been made can seem unstable, most of all where that element is among its competing phases.", "r²SCAN can give a metal moments that are too large, or that the real one lacks, and can choose the wrong order."], "caution": "The crystal's structure or ground state is in some doubt; see the notes after the results.", "structure": {"cell": {"a": 4.186, "c": 5.356}, "sites": [["Fe", "1a", 0, 0, 0], ["Fe", "1d", 0.5, 0.5, 0.5], ["Fe", "4i", 0, 0.5, 0.2398], ["Al", "1b", 0, 0, 0.5], ["Si", "1c", 0.5, 0.5, 0]], "relaxed_in": "r²SCAN", "starting_structure": "a calculated one from the Open Quantum Materials Database"}, "values": {"mean_charges_e": {"Fe": -0.22, "Al": 1.53, "Si": -0.23}, "charges_of_unlike_sites_e": {"Fe1": -0.01, "Fe2": 0.04, "Fe3": -0.33}, "mean_basin_volumes_Å3": {"Fe": 12.3, "Al": 7.0, "Si": 13.2}}, "ground_state": {"method": "r²SCAN", "program": "our DFT code", "energy_above_hull_meV_per_atom": 22, "magnetic_order": "ferromagnetic"}, "notes_on_the_results": {"notes": ["The remaining notes are on the crystal's structure and ground state.", "Another structure of this formula, one built by analogy with a form of Ni₆AlSi, in space group P4/mmm too but with its atoms arranged differently, lies 13 meV per atom below the crystal."]}, "run_times": {"this_property": ["Our DFT code, r²SCAN single point with Bader charges (8 atoms, 972 k-points, spin-polarised): 70 s on 4 vCPUs (AMD EPYC)."]}}